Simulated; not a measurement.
{"formula": "Mo3Te4", "space_group": "R-3", "property": "surface energy and work function", "of": {"face": "(1 1 -2 0)", "termination": "Te, with Te at 1.38 Å beneath it as cut"}, "method": {"name": "r²SCAN on a slab", "program": "dft", "known_error": "In our r²SCAN tests, work functions were 0.2 eV too low on average and up to 0.7 (37 faces of 16 crystals), and five elements' mean surface energies within 21% of measurement; compounds' are untested."}, "notes": ["The surface stress is rough: in our test on one face of a metal, it went from 0.8 to 1.9 N/m with the mesh and the thickness.", "The cut isn't flat, but goes round some atoms.", "The cut breaks 5.6 Mo–Te (2.89 Å) bonds per nm², for the two new faces together.", "The slab is bare and stoichiometric. A learned potential (PET-OMat) chose its cut and starting positions, from which r²SCAN relaxed it. A reconstruction may have been missed, and no other thickness was tried.", "The values leave out spin–orbit coupling."], "caution": "Some of these results are doubtful; see the notes after them.", "values": {"surface_energy_J_per_m2": 0.38, "work_function_eV": 5.19, "tensile_surface_stress_averaged_over_directions_N_per_m": 0.4, "outer_atoms_move_out_from_slab_middle_A": {"Te": -0.08}}, "structure": {"cell": {"a": 10.367, "c": 11.922}, "sites": [["Mo", "18f", 0.0132, 0.155, 0.4049], ["Te", "6c", 0, 0, 0.2149], ["Te", "18f", 0.0091, 0.371, 0.2536]], "relaxed_in": "r²SCAN", "starting_structure": "a measured one from the Crystallography Open Database", "slab": {"atoms": 28, "thickness_A": 10.4, "surface_cell": {"a": 7.18, "b": 9.95, "gamma": 93.4}}}, "ground_state": {"method": "r²SCAN", "program": "dft", "energy_above_hull_meV_per_atom": 0, "magnetic_order": "none"}, "notes_on_the_results": {"notes": ["The atoms of so soft a crystal can stay where the learned potential left them, with forces under the limit, so the outer atoms' moves are unsure.", "The remaining notes are on the crystal's structure and ground state.", "Its volume ends 6% larger than in the measured structure from which it began, which is beyond the usual error."]}, "run_times": {"this_property": ["The learned potential PET-OMat, first guess at the structure, which DFT may not use (14 atoms): 5 s on 4 vCPUs (AMD EPYC).", "The learned potential PET-OMat, screening and relaxations of candidate slabs, 3 runs (at most 112 atoms): from 49 s (1 face) to 4.6 min (15 faces) on 16 vCPUs (AMD EPYC), summing to 6.5 min.", "r²SCAN relaxation in a fixed cell, 3 runs (cell with vacuum): from 65 s (28 atoms, 36 k-points, 6 steps) to 1.9 min (42 atoms, 24 k-points, 8 steps) on 16 vCPUs (AMD EPYC), summing to 4.1 min.", "r²SCAN single point, 6 runs: from 45 s (14 atoms, 624 k-points) to 88 s (42 atoms, 48 k-points, cell with vacuum) on 16 vCPUs (AMD EPYC), summing to 5.6 min.", "Together these used 4.3 vCPU-hours.", "These runs were for 3 cuts of its faces together."]}}